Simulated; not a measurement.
{"series": "Capture at the (+1/0) level of v_In in crystalline InGaZnO₄, with Ga and Zn ordered in rows, alone and with a neighbouring defect", "what_changes": "the neighbour", "about": "These values are gathered from the members' own records, and the series may have further members that aren't given here. A pair of members is compared in the methods that have both. The methods disagree on it if two put it in opposite orders, each by more than any stated margin, and it's otherwise too close to tell if one is within that margin. Signs are counted likewise. A percentage is null where the mean size is within the margin. Agreement between methods doesn't show that they're right.", "quantities": [{"quantity": "the level above the valence band, in eV", "methods_and_checks": ["DFT, in supercells of 120 to 224 sites, with the screened hybrid HSE06, r²SCAN with 1/ε∞ of exact exchange (DD-r²SCAN), the middle-range hybrid HISS and plain r²SCAN. Each has its own band edges and its own curves, along the line between the two charges' minima. A small v is a vacancy. HSE06's levels passed their lab check, missing 55 measured ones, mostly in Si, Ge and GaN, by 0.13 eV on average (10% of the gap), while HISS's and r²SCAN's failed it. HSE06's differences within a host missed by 0.14 eV, nearly their own mean size, its only three in oxides were about 0.4 eV too shallow, and no gate oxide or silicon nitride was checked."], "members": [{"member": "v_In–v_O", "note": "It lies on site 2 of In's 2 kinds (6 O at a mean 2.19 Å in the crystal) and site 4 of O's 4 kinds (3 In and 1 Zn at a mean 2.12 Å in the crystal). +1 is never the stable charge. Its own record has further notes.", "HSE06": 0.43, "DD-r²SCAN": 1.09, "HISS": 1.0}, {"member": "v_In–H_i", "note": "It lies on site 2 of In's 2 kinds (6 O at a mean 2.19 Å in the crystal). 0 is never the stable charge.", "HSE06": 1.45, "DD-r²SCAN": 2.03, "HISS": 1.99, "r²SCAN": 0.46}, {"member": "Li_Zn–v_In", "note": "It lies on site 2 of In's 2 kinds (6 O at a mean 2.19 Å in the crystal). Its own record has further notes. The search for starts, in HSE06 or r²SCAN, met a state well under its own lowest Li_Zn–v_In(+1), at this charge or another, in which the host had rearranged further or another defect had formed. That state wasn't taken as a start.", "DD-r²SCAN": 1.03, "HISS": 0.92}, {"member": "Zn_Ga–v_In", "note": "It lies on site 2 of In's 2 kinds (6 O at a mean 2.19 Å in the crystal). Its own record has further notes. The search for starts, in HSE06 or r²SCAN, met a state well under its own lowest Zn_Ga–v_In(+1), at this charge or another, in which the host had rearranged further or another defect had formed. That state wasn't taken as a start. The search for starts, in HSE06 or r²SCAN, met a state well under its own lowest Zn_Ga–v_In(0), at this charge or another, in which the host had rearranged further or another defect had formed. That state wasn't taken as a start.", "HSE06": 0.48, "DD-r²SCAN": 1.14, "HISS": 1.07}, {"member": "W_In–v_In", "note": "It lies on site 1 of In's 2 kinds (6 O at a mean 2.19 Å in the crystal) and site 2 of In's 2 kinds (6 O at a mean 2.19 Å in the crystal).", "HSE06": 0.86, "DD-r²SCAN": 1.54, "HISS": 1.45, "r²SCAN": 0.07}]}, {"quantity": "the mean of the two charges' relaxation energies, in eV", "methods_and_checks": ["DFT, in supercells of 120 to 224 sites, with the screened hybrid HSE06, r²SCAN with 1/ε∞ of exact exchange (DD-r²SCAN), the middle-range hybrid HISS and plain r²SCAN. Each has its own band edges and its own curves, along the line between the two charges' minima. A small v is a vacancy. These missed their lab check: 20 in HSE06, mostly in GaN, were too large by 0.17 eV on average (53% of their mean), as an offset and not a factor, though changes within a host were good to 28%."], "members": [{"member": "v_In–v_O", "note": "It lies on site 2 of In's 2 kinds (6 O at a mean 2.19 Å in the crystal) and site 4 of O's 4 kinds (3 In and 1 Zn at a mean 2.12 Å in the crystal). +1 is never the stable charge. Its own record has further notes. HSE06's and DD-r²SCAN's rest on an extended curve.", "HSE06": 1.15, "DD-r²SCAN": 1.37, "HISS": 1.48}, {"member": "v_In–H_i", "note": "It lies on site 2 of In's 2 kinds (6 O at a mean 2.19 Å in the crystal). 0 is never the stable charge. r²SCAN's rests on an extended curve.", "HSE06": 1.48, "DD-r²SCAN": 1.57, "HISS": 1.66, "r²SCAN": 1.25}, {"member": "Li_Zn–v_In", "note": "It lies on site 2 of In's 2 kinds (6 O at a mean 2.19 Å in the crystal). Its own record has further notes. HSE06's and DD-r²SCAN's rest on an extended curve.", "HSE06": 1.05, "DD-r²SCAN": 1.28, "HISS": 1.37}, {"member": "Zn_Ga–v_In", "note": "It lies on site 2 of In's 2 kinds (6 O at a mean 2.19 Å in the crystal). Its own record has further notes. HSE06's rests on an extended curve.", "HSE06": 1.27, "DD-r²SCAN": 1.26, "HISS": 1.41}, {"member": "W_In–v_In", "note": "It lies on site 1 of In's 2 kinds (6 O at a mean 2.19 Å in the crystal) and site 2 of In's 2 kinds (6 O at a mean 2.19 Å in the crystal). HSE06's and r²SCAN's rest on an extended curve.", "HSE06": 1.13, "DD-r²SCAN": 1.24, "HISS": 1.33, "r²SCAN": 0.57}], "agreement": {"margin": 0.03, "all methods": {"on_each_member's_sign": {"agree": 5, "disagree": 0}, "on_each_pair's_order": {"agree": 5, "disagree": 2, "too_close_to_tell": 3}}, "DD-r²SCAN against HSE06": {"on_each_member's_sign": {"agree": 5, "disagree": 0}, "on_each_pair's_order": {"agree": 5, "disagree": 2, "too_close_to_tell": 3}, "mean_difference": 0.128, "mean_absolute_difference_as_percent_of_the_mean_size": 10.9, "mean_absolute_difference_in_changes_between_members_as_percent_of_their_mean_size": 61.0}, "HISS against HSE06": {"on_each_member's_sign": {"agree": 5, "disagree": 0}, "on_each_pair's_order": {"agree": 7, "disagree": 2, "too_close_to_tell": 1}, "mean_difference": 0.234, "mean_absolute_difference_as_percent_of_the_mean_size": 19.2, "mean_absolute_difference_in_changes_between_members_as_percent_of_their_mean_size": 52.0}, "r²SCAN against HSE06": {"on_each_member's_sign": {"agree": 2, "disagree": 0}, "on_each_pair's_order": {"agree": 1, "disagree": 0}, "mean_difference": -0.395, "mean_absolute_difference_as_percent_of_the_mean_size": 30.3, "mean_absolute_difference_in_changes_between_members_as_percent_of_their_mean_size": 94.3}}}, {"quantity": "the classical barrier to capturing an electron, in eV, where the level is in the gap and the curves give one under 2.5", "methods_and_checks": ["DFT, in supercells of 120 to 224 sites, with the screened hybrid HSE06, r²SCAN with 1/ε∞ of exact exchange (DD-r²SCAN), the middle-range hybrid HISS and plain r²SCAN. Each has its own band edges and its own curves, along the line between the two charges' minima. A small v is a vacancy. These missed their lab check: half of 16 in HSE06 were 0.12 to 2.3 eV where the measured activation energy is under 0.09, so a high one doesn't show that the real capture is slow."], "members": [{"member": "v_In–v_O", "note": "It lies on site 2 of In's 2 kinds (6 O at a mean 2.19 Å in the crystal) and site 4 of O's 4 kinds (3 In and 1 Zn at a mean 2.12 Å in the crystal). +1 is never the stable charge. Its own record has further notes. HSE06's is 0.3 to 0.5, by where the extension begins. DD-r²SCAN's and HISS's rest on an extended curve. In HSE06 the range of the electron's barrier includes an extension from a point at which two orbitals seem to mix, which tends to be too high."}, {"member": "v_In–H_i", "note": "It lies on site 2 of In's 2 kinds (6 O at a mean 2.19 Å in the crystal). 0 is never the stable charge.", "HSE06": 0.0, "DD-r²SCAN": 0.03, "HISS": 0.02, "r²SCAN": 0.0}, {"member": "Li_Zn–v_In", "note": "It lies on site 2 of In's 2 kinds (6 O at a mean 2.19 Å in the crystal). Its own record has further notes. HSE06's, DD-r²SCAN's and HISS's rest on an extended curve.", "DD-r²SCAN": 0.46, "HISS": 0.43}, {"member": "Zn_Ga–v_In", "note": "It lies on site 2 of In's 2 kinds (6 O at a mean 2.19 Å in the crystal). Its own record has further notes. HSE06's, DD-r²SCAN's and HISS's rest on an extended curve."}, {"member": "W_In–v_In", "note": "It lies on site 1 of In's 2 kinds (6 O at a mean 2.19 Å in the crystal) and site 2 of In's 2 kinds (6 O at a mean 2.19 Å in the crystal)."}]}, {"quantity": "the classical barrier to capturing a hole, in eV, where the level is in the gap and the curves give one under 2.5", "methods_and_checks": ["DFT, in supercells of 120 to 224 sites, with the screened hybrid HSE06, r²SCAN with 1/ε∞ of exact exchange (DD-r²SCAN), the middle-range hybrid HISS and plain r²SCAN. Each has its own band edges and its own curves, along the line between the two charges' minima. A small v is a vacancy. These missed their lab check: half of 16 in HSE06 were 0.12 to 2.3 eV where the measured activation energy is under 0.09, so a high one doesn't show that the real capture is slow."], "members": [{"member": "v_In–v_O", "note": "It lies on site 2 of In's 2 kinds (6 O at a mean 2.19 Å in the crystal) and site 4 of O's 4 kinds (3 In and 1 Zn at a mean 2.12 Å in the crystal). +1 is never the stable charge. Its own record has further notes. DD-r²SCAN's rests on an extended curve.", "DD-r²SCAN": 0.01, "HISS": 0.04}, {"member": "v_In–H_i", "note": "It lies on site 2 of In's 2 kinds (6 O at a mean 2.19 Å in the crystal). 0 is never the stable charge. DD-r²SCAN's, HISS's and r²SCAN's rest on an extended curve.", "HSE06": 0.0, "DD-r²SCAN": 0.05, "HISS": 0.02}, {"member": "Li_Zn–v_In", "note": "It lies on site 2 of In's 2 kinds (6 O at a mean 2.19 Å in the crystal). Its own record has further notes. HSE06's, DD-r²SCAN's and HISS's rest on an extended curve.", "HSE06": 0.08, "DD-r²SCAN": 0.0, "HISS": 0.03}, {"member": "Zn_Ga–v_In", "note": "It lies on site 2 of In's 2 kinds (6 O at a mean 2.19 Å in the crystal). Its own record has further notes. HSE06's, DD-r²SCAN's and HISS's rest on an extended curve.", "DD-r²SCAN": 0.01, "HISS": 0.03}, {"member": "W_In–v_In", "note": "It lies on site 1 of In's 2 kinds (6 O at a mean 2.19 Å in the crystal) and site 2 of In's 2 kinds (6 O at a mean 2.19 Å in the crystal). HSE06's, DD-r²SCAN's, HISS's and r²SCAN's rest on an extended curve.", "HSE06": 0.01, "DD-r²SCAN": 0.03, "HISS": 0.01}]}]}